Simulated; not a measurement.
{"formula": "CaTiMo(PO4)3", "space_group": "R3c", "property": "relaxed structure and formation energy", "method": {"name": "r²SCAN+U (U = 1.4 eV on Ti and 2.7 eV on Mo)", "program": "dft", "known_error": "On oxides and halides with a U in our tests, it missed measured formation enthalpies by 0.03 eV per atom and volumes by 1% on average. Its competing phases and elements may have used any of our builds. Put on one zero, their energies agreed within 0.13 meV per atom in nine of ten, but about one magnetic run in fifty ended in another state."}, "notes": ["A learned potential took the relaxation's first steps, and DFT finished it. No distortion of lower symmetry was looked for, except any that an order of spins or orbitals brings, so the crystal may be unstable against one.", "The hull is built from a list of measured and predicted phases of these elements, in the same method. Most of those were relaxed by a learned potential and then loosely by DFT, which in a few left the potential's cell as it was.", "The energies of the metals with a U, and of O₂, F₂ and Cl₂, each have a shift that is fitted to measured formation enthalpies.", "A label such as O1 counts that element's sites, in the structure's order.", "The formation energy is relative to fcc Ca, Ti's fitted energy, Mo's fitted energy, black P (measured enthalpies usually start from red P or else from white P, which lies higher) and O₂'s fitted energy.", "Our list of phases has no other structure of this formula, so none was compared.", "The relaxed crystal is itself among the listed phases, one from the Materials Project.", "The gap in r²SCAN+U may be too narrow, but a U on Mo or W can also open a gap in a crystal that is really a metal.", "r²SCAN+U can choose the wrong magnetic order, or give one to a crystal that really has none."], "structure": {"cell": {"a": 8.699, "c": 21.912}, "sites": [["Ca", "6a", 0, 0, -0.0012], ["Ti", "6a", 0, 0, 0.1483], ["Mo", "6a", 0, 0, 0.3562], ["P", "18b", 0.0093, 0.2969, 0.2509], ["O", "18b", 0.0079, 0.1904, 0.9176], ["O", "18b", 0.0149, 0.1945, 0.1933], ["O", "18b", 0.1329, 0.4643, 0.9755], ["O", "18b", 0.1812, 0.4801, 0.2496]], "relaxed_in": "r²SCAN+U (U = 1.4 eV on Ti and 2.7 eV on Mo)", "before_relaxation": {"source": "a calculated one from the Materials Project", "space_group": "R3c", "cell": {"a": 8.784, "c": 22.226}, "sites": [["Ca", "6a", 0, 0, 0], ["Ti", "6a", 0, 0, 0.1492], ["Mo", "6a", 0, 0, 0.3558], ["P", "18b", 0.0078, 0.2962, 0.2509], ["O", "18b", 0.0129, 0.1916, 0.9177], ["O", "18b", 0.0142, 0.1932, 0.1936], ["O", "18b", 0.133, 0.4631, 0.9751], ["O", "18b", 0.1777, 0.4805, 0.2495]]}}, "values": {"formation_energy_eV_per_atom": -2.766, "energy_above_hull_meV_per_atom": 13, "band_gap_eV": 1.33, "gap_is_direct": false, "least_direct_gap_eV": 1.35, "density_g_per_cm3": 3.25, "volume_Å3_per_atom": 13.3, "magnetic_order": "antiferromagnetic", "kind_of_order_is_decided_in_this_method": true, "net_moment_μB_per_formula_unit": 0.0, "dimensions_of_bonding": 3, "is_polar": true, "nearest_neighbours_Å": {"P–O": 1.5, "Ti–O": 1.9, "Mo–O": 2.04, "Ca–O": 2.37}, "neighbours": {"Ca": "6 O (3 at 2.37 and 3 at 2.41 Å)", "Ti": "6 O (3 at 1.90 and 3 at 2.07 Å) [TiO₆ octahedron, angles 77 to 96°]", "Mo": "6 O (3 at 2.04 and 3 at 2.11 Å) [MoO₆ octahedron, angles 84 to 96°]", "P": "4 O at 1.50 to 1.56 Å", "O1": "1 P at 1.53 Å, 1 Mo at 2.11 Å (P–O–Mo 140°) and 1 Ca at 2.41 Å", "O2": "1 P at 1.56 Å and 1 Ti at 1.90 Å (P–O–Ti 157°)", "O3": "1 P at 1.50 Å and 1 Mo at 2.04 Å (P–O–Mo 152°)", "O4": "1 P at 1.55 Å, 1 Ti at 2.07 Å (P–O–Ti 135°) and 1 Ca at 2.37 Å"}, "shortest_distances_of_other_pairs_Å": {"Ca–Mo": 3.13, "Ca–Ti": 3.28}, "lowest_mixture_of_other_formulas": [{"formula": "CaTi4(PO4)6", "space_group": "R-3", "share_of_atoms": 0.389, "formation_energy_eV_per_atom": -2.91, "structure_is_from": "the Materials Project"}, {"formula": "MoPO4", "space_group": "Cmcm", "share_of_atoms": 0.333, "formation_energy_eV_per_atom": -2.339, "structure_is_by_analogy": true}, {"formula": "Ca2P2O7", "space_group": "P4_1", "share_of_atoms": 0.244, "formation_energy_eV_per_atom": -3.098}, {"formula": "TiO2", "space_group": "I4_1/amd", "share_of_atoms": 0.033, "formation_energy_eV_per_atom": -3.301, "structure_is_from": "the Materials Project"}], "energy_above_that_mixture_meV_per_atom": 13}, "notes_on_the_results": {"notes": ["Through its 6 O, Ca shares faces with 1 Ti and 1 Mo, and corners with 6 P. Through its 6 O, Ti shares a face with 1 Ca, and corners with 6 P. Through its 6 O, Mo shares a face with 1 Ca, and corners with 6 P. Through its 4 O, P shares corners with 2 Ca, 2 Ti and 2 Mo.", "The TiO₂ in the mixture lies 8 meV per atom below its usual form, which is in space group P4_2/mnm (COD 9001681).", "Occupations of the d shells' natural orbitals, out of 1 for each spin, with U = 2.7 eV on Mo and 1.4 eV on Ti: Ti, majority 0.26 × 2, 0.18 × 2, 0.16 and minority 0.26 × 2, 0.17 × 2, 0.14; Mo, majority 0.97 × 3, 0.27 × 2 and minority 0.24 × 2, 0.10 × 2, 0.09.", "The band gap is indirect, from the zone-boundary point k = (0.5, 0, 0.5) to Γ. The least direct gap lies at a point near k = (0.26, 0.19, 0.63). Here k is in the reciprocal axes of the conventional cell."]}, "run_times": {"relaxation_and_ground_state": ["The learned potential PET-MAD, first guess at the structure, which DFT may not use (36 atoms): 15 s on 4 vCPUs (AMD EPYC).", "r²SCAN+U single point, 3 runs (36 atoms, 3×3×3 k-mesh, spin-polarised): from 23 s (light settings) to 53 s on 4 vCPUs (AMD EPYC), summing to 1.8 min.", "r²SCAN+U single point, 7 runs (spin-polarised): from 16 s (36 atoms, 32 k-points, light settings) to 44 s (36 atoms, 108 k-points) on 16 vCPUs, summing to 3.9 min.", "r²SCAN+U search for the lowest filling of the orbitals (36 atoms, 9 k-points, spin-polarised, light settings): 77 s on 4 vCPUs (AMD EPYC).", "r²SCAN+U relaxation (36 atoms, 50 k-points, spin-polarised, 7 steps): 44 s on 16 vCPUs (AMD EPYC).", "r²SCAN+U single point (36 atoms, 3×3×3 k-mesh, light settings): 23 s on 4 vCPUs (AMD EPYC).", "r²SCAN+U single point (36 atoms, 6×6×6 k-mesh): 58 s on 16 vCPUs (AMD EPYC).", "r²SCAN+U relaxation, 2 runs (36 atoms): 87 s (108 k-points, 2 steps) and 2.0 min (3×3×3 k-mesh, 8 steps) on 16 vCPUs (AMD EPYC).", "r²SCAN+U single point with band energies, 2 runs (36 atoms, 108 k-points, spin-polarised): 71 s (bands at 45 k-points) and 79 s (bands at 55 k-points) on 16 vCPUs (AMD EPYC).", "Together these used 3.3 vCPU-hours."]}}